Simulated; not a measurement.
{"formula": "CsNbBr3Cl3", "space_group": "R3m", "property": "orbital make-up of the electronic states", "method": {"name": "r²SCAN+rVV10, with Löwdin's projections of the states", "program": "our DFT code", "known_error": "In our tests on 61 crystals, our DFT code and VASP agreed within 0.05 eV on a centre and 1 point on a share nine times in ten, but another choice of orbitals often changes a share by 10 to 60% of itself, and typically moves a centre by 0.1 eV, or by 0.3 for an early metal's d and 0.7 for a metal's p."}, "notes": ["Our DFT code projects the states on free atoms' orbitals, made orthogonal by Löwdin's method, and our own script averages over energy, so counts and shares are approximate.", "A shell's centre is the mean energy of the middle 80% of its filled states, over all its element's atoms, and its marks are the means around their 10% and 90% points. Its count includes its share of the bonds, so a formally empty shell has one too.", "Energies are from the valence-band top, and states are counted down to −17 eV. A shell may have gaps between its marks, so its centre is a mean and needn't be a level. Weight in a distant band can pull a mark far out, and the centre too.", "The shares of the highest filled and the lowest empty state are means over any states that are degenerate with them. Those within 0.3 eV can differ, since a flatter band nearby can outweigh that state.", "The rest of the states lies in shells that aren't named, such as most elements' outer s, or in no orbital, as between the atoms. Most metals' empty p shells aren't projected on, so their neighbours' counts and shares take in part of that weight.", "The empty d shell of Cs isn't projected on, so the other atoms' shares take in part of that weight.", "These states are calculated without spin–orbit coupling, which would split Br 4p and Cs 5p.", "The remaining notes are on the crystal's structure and ground state.", "The gap of a halide in r²SCAN+rVV10 is typically 25 to 35% too narrow, by our tests."], "structure": {"cell": {"a": 7.293, "c": 18.195}, "sites": [["Cs", "3a", 0, 0, 0], ["Nb", "3a", 0, 0, 0.2491], ["Br", "9b", 0.1706, 0.8294, 0.8348], ["Cl", "9b", 0.1534, 0.8466, 0.3239]], "relaxed_in": "r²SCAN+rVV10", "starting_structure": "a calculated one, made by putting other elements into a structure from the Materials Project or the Crystallography Open Database and relaxing it with the learned potential PET-OMat"}, "values": {"filled_shells": {"Cs 5p": {"electrons_per_atom": 6.0, "centre_eV": -6.51, "lower_mark_eV": -6.6, "upper_mark_eV": -6.1}, "Nb 4d": {"electrons_per_atom": 3.5, "centre_eV": null, "lower_mark_eV": null, "upper_mark_eV": -2.5}, "Br 4p": {"electrons_per_atom": 5.3, "centre_eV": -1.44, "lower_mark_eV": -3.2, "upper_mark_eV": -0.3}, "Cl 3p": {"electrons_per_atom": 5.4, "centre_eV": -2.19, "lower_mark_eV": -3.7, "upper_mark_eV": -0.9}}, "shares_within_0.3_eV_of_the_valence_band_top_percent": {"Br 4p": 89, "Cl 3p": 10, "Nb 4d": 1, "the rest": 1}, "shares_within_0.3_eV_of_the_conduction_band_bottom_percent": {"Nb 4d": 67, "Cl 3p": 14, "Br 4p": 14, "the rest": 4}, "shares_of_the_highest_filled_state_percent": {"Br 4p": 91, "Cl 3p": 9}, "shares_of_the_lowest_empty_state_percent": {"Nb 4d": 69, "Cl 3p": 13, "Br 4p": 12, "the rest": 6}}, "ground_state": {"method": "r²SCAN+rVV10", "program": "our DFT code", "energy_above_hull_meV_per_atom": 37, "magnetic_order": "none"}, "notes_on_the_results": {"notes": ["Part of Nb 4d lies far down, among the s bands, which pull its lower mark down to −10.4 eV, and can pull its centre too, which comes out at −3.56 eV, so neither is given as a value.", "The highest energy at which Cs 5p holds most of the states is −6.39 eV, and the next band begins 2.25 eV above that."]}, "run_times": {"this_property": ["Our DFT code, r²SCAN+rVV10 single point with density of states (8 atoms, 5×5×5 k-mesh, 10×10×10 k-mesh for the density of states): 20 s on 16 vCPUs (AMD EPYC)."]}}